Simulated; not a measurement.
{"material": "amorphous SiO₂/largely crystalline HfO₂ with an oxide layer of 75% Ta and 25% Y", "family": "dipole layers between amorphous silica and largely crystalline hafnia", "design": {"dopant": "Ta", "codopant": "Y", "share": 25}, "added_cations_1e14_per_cm2": {"Ta": 5.44, "Y": 1.81}, "method": "Learned potentials made this structure. NEP89 quenched the two films, and PET-MAD relaxed them, and then, with every mass set to 25 u, melted the middle of the stack at 5000 K, held it at 3200 K for 4.5 ps, cooled it to 1400 K in 9 ps and then to 100 K, and relaxed it. r²SCAN at 500 eV (PAW, Γ point, dipole correction) then relaxed it for up to 12 steps, towards 0.12 eV/Å. Atoms tagged 0 stayed where the potentials put them, and those tagged 2 moved as one body. The undoped stacks' and crystalline oxides' values were calculated beforehand in the DFT code, with the same PAW files. A threshold shift is the vacuum step of a blank, which is the same stack with a layer of HfO₂, less this stack's.", "check_against_measurements": "This method missed its check: for six elements, differences between mean shifts were 0.32 V off, where 0.25 was allowed and predicting no change gives 0.44. That supports a large change's direction, and not its size. The other quantities are unchecked. Measured with Y alone, in other stacks: −0.14 V for 0.1 nm of its oxide, and −0.22 V for 0.7 nm (Zheng et al., IEEE Transactions on Electron Devices, 2022).", "limits": "There is no silicon channel, gate metal or fixed charge, and the layer was put at the interface by hand. The potentials have no explicit long-range electrostatics. PET-MAD's energies favour large dipoles more than r²SCAN's do, so it probably exaggerates differences between layers. The slab's free faces can set its gap. The melt's height is fixed by an assumed volume for each oxide, which the added thickness mostly repeats.", "note": "This is one small glass. Its step scatters from glass to glass by 0.6 to 1.2 V, depending on the layer, so only the mean of many is a prediction. A state's shares are as the DFT code divides it among the atoms, and another division would give other shares.", "zero_of_the_shifts": "The blank only adds HfO₂ to HfO₂, which should shift nothing, yet its vacuum step lies 0.26 ± 0.05 V from that of the stack with no layer, for an unknown cause. So the zero of these shifts is unsure by about that much, and those from the blank were mostly more negative than the measured ones. This layer's mean shift is negative from the blank and positive from the stack with no layer, so the calculation doesn't show which way it moves a threshold.", "threshold_shift_of_all_cells_V": {"mean": -0.207, "standard_error": 0.069, "cells": 126, "mean_from_the_stack_with_no_layer": 0.056}, "r2SCAN": {"vacuum_step_hafnia_less_silica_eV": -1.616, "slab_gap_eV": 3.888, "highest_filled_state_shares": {"O": 0.95, "Si": 0.03, "Hf": 0.0, "Ta": 0.0, "Y": 0.01}, "lowest_empty_state_shares": {"O": 0.36, "Si": 0.0, "Hf": 0.11, "Ta": 0.53, "Y": 0.01}, "threshold_shift_V": 0.115, "largest_force_left_eV_per_angstrom": 0.113, "dopants": {"Ta": {"effective_coordination_number": 4.54, "oxygen_bond_angstrom": 1.916, "share_of_its_oxygens_on_Si": 0.2, "share_of_its_oxygens_on_Hf": 0.56}, "Y": {"effective_coordination_number": 4.99, "oxygen_bond_angstrom": 2.244, "share_of_its_oxygens_on_Si": 0.3, "share_of_its_oxygens_on_Hf": 0.6}}, "Si_O_Si_bridges": 43, "oxygens_on_one_Si": 10, "O_O_bonds": 0}, "structure_from_the_learned_potentials": {"cell_angstrom": [10.5, 10.5, 30.0], "elements": "O Si O O O O Si O O O Si O O O Si O O Si O Si O Si O O O Si O Si Si O Si Si O O O O Si O O O O O Si O O O O O Si Si Si Si O O O O O O O O Si O O Si Si Si O O Si O Si O O Hf O Hf Hf Hf Hf O Hf O Hf Hf O O Hf O Hf O Hf O Hf O O Hf O O O Hf O Hf O O O O O O O O O O Hf O O O O O O O O O O O Hf Hf Hf O Hf O O Hf O O O O Hf O Hf O Hf O O O O O O Ta O O O O Y O O O Ta O O O Ta O Ta O O O O Ta Ta Y", "tags": "01010000100110100100010101110100001000111101111011010101101111101001001111221122122112121211222211111221222112212122211112221221111212111222212111111111111111111111111111", "positions_angstrom": [[2.121, 7.28, 5.438], [6.506, 9.227, 10.034], [10.264, 1.556, 8.174], [4.647, 2.301, 14.188], [2.691, 8.242, 7.928], [8.355, 8.876, 6.993], [4.831, 10.38, 6.322], [0.05, 10.174, 6.213], [6.04, 1.688, 12.11], [6.27, 8.581, 8.561], [0.687, 0.964, 6.95], [2.383, 9.175, 11.376], [1.55, 2.442, 10.016], [10.127, 7.461, 5.81], [1.239, 8.069, 11.497], [0.096, 8.623, 8.225], [5.405, 4.219, 6.588], [4.717, 5.188, 10.291], [1.073, 3.748, 7.778], [0.381, 2.865, 8.933], [3.674, 9.359, 5.744], [9.118, 3.801, 11.185], [3.021, 3.514, 5.915], [7.777, 8.573, 10.877], [0.8, 4.905, 5.455], [4.557, 1.633, 12.745], [7.571, 5.002, 13.708], [2.008, 2.392, 17.328], [0.868, 6.426, 6.022], [3.717, 3.962, 10.049], [1.425, 3.586, 6.203], [3.498, 0.993, 8.545], [4.831, 1.484, 5.848], [4.603, 10.494, 7.915], [6.859, 0.324, 10.022], [6.742, 6.724, 6.831], [9.913, 8.779, 6.763], [4.023, 2.496, 8.147], [3.512, 0.599, 10.098], [2.05, 9.326, 15.644], [8.384, 0.227, 12.152], [9.866, 3.631, 12.584], [6.857, 8.356, 7.075], [5.848, 4.765, 11.374], [1.717, 6.998, 12.674], [9.915, 3.826, 9.764], [8.324, 5.238, 11.206], [1.055, 6.288, 7.641], [2.75, 5.747, 12.282], [7.055, 5.492, 12.189], [1.317, 7.613, 8.531], [8.685, 9.122, 12.133], [0.813, 2.128, 5.8], [10.323, 8.741, 11.959], [2.126, 0.716, 7.692], [4.519, 10.364, 16.281], [3.32, 2.437, 12.063], [6.137, 9.443, 6.079], [8.105, 2.549, 10.897], [1.212, 7.273, 10.098], [3.791, 9.926, 11.198], [1.827, 4.556, 11.675], [3.785, 6.28, 11.123], [5.452, 5.758, 7.202], [7.361, 1.208, 11.308], [3.242, 7.932, 6.41], [4.287, 6.706, 6.595], [5.061, 9.024, 10.765], [4.372, 2.923, 6.604], [5.309, 5.519, 8.808], [2.562, 3.298, 10.945], [6.636, 6.964, 12.675], [9.962, 10.007, 16.045], [7.466, 6.975, 14.526], [2.522, 3.451, 22.54], [4.272, 4.866, 23.026], [2.489, 3.916, 20.298], [9.518, 2.36, 19.527], [4.271, 10.113, 23.04], [6.026, 5.978, 22.746], [5.893, 9.073, 20.321], [9.52, 3.448, 22.544], [0.771, 4.863, 23.026], [2.53, 7.868, 20.498], [3.177, 5.342, 16.08], [2.521, 0.726, 22.744], [9.688, 5.985, 20.453], [4.27, 8.739, 24.511], [9.681, 9.202, 20.204], [7.768, 3.49, 24.499], [6.01, 2.307, 20.644], [9.36, 7.486, 19.061], [9.522, 2.197, 24.128], [2.521, 8.699, 22.556], [4.268, 3.494, 24.497], [0.773, 10.111, 23.04], [7.999, 2.17, 20.726], [2.403, 9.221, 18.994], [0.906, 10.098, 20.942], [9.415, 6.206, 17.281], [0.762, 4.784, 20.972], [7.774, 4.863, 23.03], [0.771, 6.297, 24.557], [5.656, 5.672, 18.027], [4.272, 1.054, 24.556], [6.019, 3.453, 22.542], [6.019, 8.701, 22.556], [0.572, 7.517, 20.815], [5.463, 2.271, 17.284], [0.772, 1.053, 24.558], [0.774, 3.492, 24.497], [2.38, 6.08, 19.29], [2.522, 7.444, 24.135], [2.672, 0.999, 17.991], [7.777, 6.297, 24.56], [9.521, 0.72, 22.748], [6.024, 0.726, 22.746], [8.168, 4.803, 16.466], [7.753, 5.487, 20.98], [7.808, 9.606, 20.905], [6.711, 7.49, 19.364], [9.523, 5.976, 22.742], [9.52, 8.697, 22.555], [4.272, 6.298, 24.555], [5.893, 5.802, 20.173], [7.77, 10.111, 23.042], [6.022, 2.201, 24.127], [2.366, 3.741, 18.236], [6.7, 3.868, 17.407], [8.5, 8.556, 13.661], [4.105, 0.082, 12.643], [2.522, 2.202, 24.126], [3.829, 2.197, 20.407], [2.52, 5.978, 22.741], [4.064, 9.982, 20.927], [0.503, 4.889, 16.641], [2.475, 0.678, 20.073], [7.772, 1.052, 24.561], [9.523, 7.444, 24.135], [0.772, 8.739, 24.511], [6.024, 7.446, 24.137], [4.534, 7.398, 20.589], [7.767, 8.738, 24.513], [5.702, 7.381, 15.465], [1.124, 2.242, 20.126], [6.035, 0.624, 19.464], [7.723, 7.437, 16.836], [1.99, 5.832, 17.371], [5.331, 9.141, 18.237], [9.52, 4.774, 18.896], [3.552, 5.063, 13.527], [6.246, 3.818, 19.453], [9.474, 4.18, 14.616], [9.596, 0.371, 19.015], [2.648, 2.739, 15.882], [4.251, 4.79, 20.945], [5.864, 0.501, 17.492], [9.058, 2.118, 15.22], [5.602, 4.291, 15.714], [0.403, 2.082, 17.34], [3.974, 3.906, 15.01], [0.797, 7.312, 17.01], [3.102, 9.375, 17.091], [9.48, 6.538, 15.092], [8.244, 2.449, 17.926], [7.478, 0.162, 16.736], [3.641, 7.574, 17.222], [5.86, 7.432, 17.325], [9.281, 1.088, 16.684], [0.186, 8.382, 14.948]]}, "structure_after_r2SCAN": {"cell_angstrom": [10.5, 10.5, 30.0], "elements": "O Si O O O O Si O O O Si O O O Si O O Si O Si O Si O O O Si O Si Si O Si Si O O O O Si O O O O O Si O O O O O Si Si Si Si O O O O O O O O Si O O Si Si Si O O Si O Si O O Hf O Hf Hf Hf Hf O Hf O Hf Hf O O Hf O Hf O Hf O Hf O O Hf O O O Hf O Hf O O O O O O O O O O Hf O O O O O O O O O O O Hf Hf Hf O Hf O O Hf O O O O Hf O Hf O Hf O O O O O O Ta O O O O Y O O O Ta O O O Ta O Ta O O O O Ta Ta Y", "tags": "01010000100110100100010101110100001000111101111011010101101111101001001111221122122112121211222211111221222112212122211112221221111212111222212111111111111111111111111111", "positions_angstrom": [[2.121, 7.28, 5.438], [6.44, 9.284, 10.002], [10.264, 1.556, 8.174], [4.539, 2.331, 14.202], [2.691, 8.242, 7.928], [8.355, 8.876, 6.993], [4.831, 10.38, 6.322], [0.05, 10.174, 6.213], [5.941, 1.73, 12.093], [6.27, 8.581, 8.561], [0.687, 0.964, 6.95], [2.312, 9.233, 11.341], [1.502, 2.414, 10.029], [10.127, 7.461, 5.81], [1.164, 8.139, 11.477], [0.096, 8.623, 8.225], [5.405, 4.219, 6.588], [4.638, 5.18, 10.242], [1.073, 3.748, 7.778], [0.381, 2.865, 8.933], [3.674, 9.359, 5.744], [9.019, 3.863, 11.098], [3.021, 3.514, 5.915], [7.75, 8.656, 10.792], [0.8, 4.905, 5.455], [4.469, 1.663, 12.756], [7.407, 5.09, 13.577], [1.628, 2.557, 17.066], [0.868, 6.426, 6.022], [3.643, 3.95, 10.021], [1.425, 3.586, 6.203], [3.498, 0.993, 8.545], [4.831, 1.484, 5.848], [4.603, 10.494, 7.915], [6.746, 0.39, 9.98], [6.742, 6.724, 6.831], [9.913, 8.779, 6.763], [4.023, 2.496, 8.147], [3.504, 0.641, 10.104], [1.675, 9.533, 15.411], [8.327, 0.336, 12.061], [9.74, 3.737, 12.514], [6.857, 8.356, 7.075], [5.74, 4.74, 11.333], [1.64, 7.039, 12.613], [9.877, 3.826, 9.719], [8.219, 5.299, 11.069], [1.055, 6.288, 7.641], [2.637, 5.801, 12.146], [6.95, 5.539, 12.052], [1.317, 7.613, 8.531], [8.592, 9.232, 12.057], [0.813, 2.128, 5.8], [10.248, 8.809, 11.995], [2.126, 0.716, 7.692], [4.105, 10.558, 16.023], [3.219, 2.47, 12.085], [6.137, 9.443, 6.079], [7.972, 2.638, 10.825], [1.144, 7.311, 10.099], [3.743, 9.959, 11.2], [1.716, 4.597, 11.57], [3.688, 6.308, 10.995], [5.452, 5.758, 7.202], [7.251, 1.291, 11.252], [3.242, 7.932, 6.41], [4.287, 6.706, 6.595], [5.009, 9.058, 10.755], [4.372, 2.923, 6.604], [5.309, 5.519, 8.808], [2.49, 3.311, 10.936], [6.497, 7.026, 12.462], [9.557, 10.104, 15.942], [7.188, 7.066, 14.357], [2.09, 3.675, 22.28], [3.841, 5.089, 22.766], [2.072, 4.115, 20.046], [9.094, 2.611, 19.316], [3.84, 10.336, 22.779], [5.595, 6.201, 22.486], [5.465, 9.293, 20.056], [9.089, 3.671, 22.284], [0.34, 5.086, 22.766], [2.114, 8.064, 20.264], [2.863, 5.411, 15.876], [2.09, 0.949, 22.483], [9.265, 6.19, 20.222], [3.839, 8.962, 24.251], [9.255, 9.414, 19.947], [7.336, 3.714, 24.238], [5.57, 2.517, 20.398], [8.947, 7.68, 18.836], [9.091, 2.42, 23.868], [2.09, 8.923, 22.296], [3.837, 3.717, 24.237], [0.341, 10.334, 22.779], [7.561, 2.373, 20.491], [1.99, 9.398, 18.746], [0.474, 10.308, 20.685], [9.078, 6.398, 17.076], [0.347, 4.998, 20.723], [7.342, 5.087, 22.769], [0.34, 6.521, 24.297], [5.294, 5.886, 17.778], [3.841, 1.278, 24.296], [5.588, 3.676, 22.282], [5.588, 8.924, 22.296], [0.162, 7.723, 20.568], [5.028, 2.526, 17.036], [0.341, 1.277, 24.298], [0.343, 3.715, 24.236], [1.998, 6.242, 19.058], [2.091, 7.668, 23.875], [2.296, 1.181, 17.757], [7.346, 6.52, 24.299], [9.09, 0.944, 22.488], [5.592, 0.949, 22.485], [7.839, 4.997, 16.28], [7.329, 5.695, 20.728], [7.383, 9.834, 20.642], [6.303, 7.712, 19.141], [9.092, 6.199, 22.481], [9.089, 8.92, 22.294], [3.84, 6.522, 24.295], [5.472, 6.02, 19.92], [7.339, 10.334, 22.781], [5.591, 2.425, 23.866], [2.002, 3.893, 17.989], [6.348, 4.07, 17.198], [8.266, 8.682, 13.551], [4.035, 0.104, 12.653], [2.091, 2.425, 23.865], [3.398, 2.398, 20.176], [2.089, 6.201, 22.481], [3.628, 10.184, 20.676], [0.161, 5.05, 16.462], [2.05, 0.876, 19.824], [7.341, 1.275, 24.301], [9.092, 7.667, 23.875], [0.341, 8.962, 24.251], [5.592, 7.67, 23.877], [4.114, 7.609, 20.335], [7.336, 8.961, 24.252], [5.374, 7.54, 15.204], [0.704, 2.444, 19.878], [5.579, 0.839, 19.207], [7.374, 7.609, 16.617], [1.679, 5.998, 17.136], [4.915, 9.34, 17.966], [9.115, 4.934, 18.702], [3.455, 5.109, 13.365], [5.835, 4.033, 19.223], [9.272, 4.264, 14.534], [9.18, 0.593, 18.771], [2.271, 2.86, 15.616], [3.833, 4.994, 20.693], [5.416, 0.742, 17.234], [8.684, 2.217, 15.028], [5.345, 4.539, 15.491], [0.024, 2.256, 17.083], [3.738, 3.973, 14.855], [0.474, 7.478, 16.801], [2.721, 9.546, 16.859], [9.193, 6.686, 14.934], [7.852, 2.643, 17.706], [7.047, 0.368, 16.532], [3.264, 7.732, 16.958], [5.502, 7.635, 17.058], [8.888, 1.21, 16.513], [-0.16, 8.554, 14.76]]}, "run_times": ["melt and quench of 2 cells with the learned potential PET-MAD, 64 runs (170 atoms): 2,291 to 6,774 s each on 4 vCPUs (AMD EPYC, Intel Xeon).", "r²SCAN relaxation, 128 runs (170 atoms): 118 to 1,296 s each on 16 vCPUs (AMD EPYC, Intel Xeon).", "HSE06 single point, 4 runs (170 atoms): 442 to 1,157 s each on 16 vCPUs (AMD EPYC)."]}